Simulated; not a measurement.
{"formula": "Sr2BiCmO6", "space_group": "P2_1/c", "property": "relaxed structure and formation energy", "method": {"name": "r²SCAN", "program": "dft", "known_error": "On compounds of Pa to Cm in our tests, with or without rVV10, it missed over 50 measured formation enthalpies by 0.07 to 0.08 eV per atom and 147 volumes by 2.2% on average."}, "notes": ["DFT took every step of the relaxation. No distortion of lower symmetry was looked for, except any that an order of spins or orbitals brings, so the crystal may be unstable against one.", "The values with spin–orbit coupling rest on a further run, with no atom moved and the spins started along c. All the others leave it out. With Pa to Cm we haven't tested the coupling's effect on the formation energy against measurement, and it can differ much between functionals and between programs.", "The hull is built from a list of measured and predicted phases of these elements, in the same method. Most of those were relaxed by a learned potential and then loosely by DFT, which in a few left the potential's cell as it was.", "In our tests the cohesive energies of Th to Cm missed by up to 1 eV per atom.", "Without spin–orbit coupling, which lowers free atoms of Tl, Pb, Bi and Po, the cohesive energy is too high.", "The density takes Cm's mass number as 247.", "A label such as O1 counts that element's sites, in the structure's order.", "Nearly all the compounds of Cm from which the hull is built are copies of like elements' compounds, so a missing competing phase is likelier than usual.", "Curium has no stable isotope, so this crystal is radioactive.", "Its gap is called direct or indirect in the zone of the magnetic cell, which is twice as large as the crystal's primitive cell and folds its bands.", "Its band edges weren't searched for again with spin–orbit coupling, so its gap with that may be too wide. Its two gaps alone don't show whether spin–orbit coupling has inverted the bands.", "The gap in r²SCAN is typically 20 to 30% too narrow, by our tests.", "With spin–orbit coupling a gap in r²SCAN is usually too narrow, unless the bands are inverted, so it needn't be nearer the real one than the gap without.", "r²SCAN can choose the wrong magnetic order, or give one to a crystal that really has none."], "structure": {"cell": {"a": 5.948, "b": 6.106, "c": 10.353, "beta": 124.84}, "sites": [["Sr", "4e", 0.2374, 0.0472, 0.7503], ["Bi", "2a", 0, 0, 0], ["Cm", "2d", 0.5, 0, 0.5], ["O", "4e", 0.1339, 0.2154, 0.4442], ["O", "4e", 0.2346, 0.6942, 0.449], ["O", "4e", 0.338, 0.0388, 0.2378]], "relaxed_in": "r²SCAN", "before_relaxation": {"source": "a guess, made by putting other elements into another crystal's structure, with its cell estimated from like compounds, by learned potentials and a fit to DFT's volumes", "space_group": "P2_1/c", "cell": {"a": 5.948, "b": 6.12, "c": 10.36, "beta": 124.75}, "sites": [["Sr", "4e", 0.2371, 0.0474, 0.7511], ["Bi", "2a", 0, 0, 0], ["Cm", "2d", 0.5, 0, 0.5], ["O", "4e", 0.1297, 0.216, 0.4403], ["O", "4e", 0.2329, 0.6939, 0.4471], ["O", "4e", 0.3419, 0.0435, 0.237]]}}, "values": {"formation_energy_eV_per_atom": -2.565, "energy_above_hull_meV_per_atom": 0, "cohesive_energy_eV_per_atom": 5.23, "band_gap_eV": 1.22, "gap_is_direct": false, "least_direct_gap_eV": 1.43, "density_g_per_cm3": 7.83, "volume_Å3_per_atom": 15.43, "magnetic_order": "antiferromagnetic", "kind_of_order_is_decided_in_this_method": true, "net_moment_μB_per_formula_unit": 0.0, "formation_energy_with_spin_orbit_eV_per_atom": -2.515, "band_gap_with_spin_orbit_eV": 0.89, "dimensions_of_bonding": 3, "is_polar": false, "nearest_neighbours_Å": {"Bi–O": 2.12, "Cm–O": 2.3, "Sr–O": 2.51}, "neighbours": {"Sr": "8 O at 2.51 to 3.04 Å [1 more O at 3.53 Å]", "Bi": "6 O at 2.12 Å [BiO₆ octahedron]", "Cm": "6 O (2 at 2.30 and 4 at 2.32 Å) [CmO₆ octahedron, angles 87 to 93°]", "O1": "1 Bi at 2.12 Å, 1 Cm at 2.32 Å and 3 Sr (1 at 2.53, 1 at 2.82 and 1 at 3.04 Å)", "O2": "1 Bi at 2.12 Å, 1 Cm at 2.30 Å and 3 Sr (1 at 2.54, 1 at 2.83 and 1 at 3.03 Å)", "O3": "1 Bi at 2.12 Å, 1 Cm at 2.32 Å and 2 Sr at 2.51 and 2.62 Å"}, "shortest_distances_of_other_pairs_Å": {"Sr–Cm": 3.49, "Sr–Bi": 3.49}, "lowest_mixture_of_other_formulas": [{"formula": "Sr4Bi2O9", "space_group": "P2_1/c", "share_of_atoms": 0.522, "formation_energy_eV_per_atom": -2.206, "structure_is_by_analogy": true}, {"formula": "BiCm6O12", "space_group": "R-3", "share_of_atoms": 0.248, "formation_energy_eV_per_atom": -3.041, "structure_is_by_analogy": true}, {"formula": "Sr2CmO4", "space_group": "Pbam", "share_of_atoms": 0.152, "formation_energy_eV_per_atom": -3.049, "structure_is_by_analogy": true}, {"formula": "Sr2Bi2O5", "space_group": "Pnma", "share_of_atoms": 0.078, "formation_energy_eV_per_atom": -2.13, "structure_is_from": "the Materials Project"}], "energy_above_that_mixture_meV_per_atom": -30}, "notes_on_the_results": {"notes": ["Through its 8 O, Sr shares faces with 1 Bi and 1 Cm, edges with 4 Sr, 2 Bi and 2 Cm, and corners with 6 Sr, 1 Bi and 1 Cm. Through its 6 O, Bi shares faces with 2 Sr, edges with 4 Sr, and corners with 2 Sr and 6 Cm. Through its 6 O, Cm shares faces with 2 Sr, edges with 4 Sr, and corners with 2 Sr and 6 Bi.", "The formation energy is relative to fcc Sr (ferromagnetic in r²SCAN, unlike the real metal; the moments lower that metal by about 8 meV per Sr atom), rhombohedral Bi, antiferromagnetic distorted double hcp Cm and O₂ molecules.", "Another structure of this formula, one built by analogy with a form of Sr₂NdBiO₆, in space group Pn-3, lies 41 meV per atom above the crystal.", "The relaxed crystal is itself among the listed phases, one built by analogy with a form of Sr₂NdBiO₆."]}, "run_times": {"relaxation_and_ground_state": ["r²SCAN single point, 4 runs (20 atoms, spin-polarised): from 76 s (36 k-points, light settings) to 90 s (32 k-points, light settings) on 4 vCPUs (Intel Xeon), summing to 5.5 min.", "r²SCAN single point, 10 runs (spin-polarised): from 12 s (20 atoms, 36 k-points, light settings) to 1.7 min (40 atoms, 63 k-points) on 16 vCPUs, summing to 11 min.", "r²SCAN relaxation (20 atoms, 36 k-points, spin-polarised, 7 steps): 89 s on 16 vCPUs (Intel Xeon).", "r²SCAN single point with band energies, 3 runs (40 atoms, spin-polarised): from 1.9 min (12 k-points, bands at 13 k-points) to 5.8 min (63 k-points, bands at 81 k-points) on 16 vCPUs (Intel Xeon), summing to 10 min.", "r²SCAN+SOC single point with band energies (40 atoms, 12 k-points, bands at 13 k-points): 5.6 min on 16 vCPUs (AMD EPYC).", "Together these used 8.0 vCPU-hours."]}}